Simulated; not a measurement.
{"formula": "RbY2Cu3S5", "space_group": "Cmcm", "property": "spin–orbit splittings at the band edges", "method": {"name": "r²SCAN with spin–orbit coupling", "program": "dft", "known_error": "In our tests on 11 semiconductors with no atom heavier than tellurium, r²SCAN's split-off energies were typically 5% under the measured ones (in Carrier and Wei, arXiv:cond-mat/0403409), while its gaps are usually too narrow, and its spin splittings have had only one test against measurement (Sakano et al., arXiv:1205.3005)."}, "notes": ["The bands, and so the gap, were made self-consistent with spin–orbit coupling, with no atom moved.", "The crystal has an inversion, which with time reversal keeps every level twofold, so no band's spins are split.", "Coordinates of k are in the reciprocal axes of the conventional cell.", "The remaining notes are on the crystal's structure and ground state.", "r²SCAN puts Cu's and Ag's filled d levels too high, so such a compound's gap is typically 0.6 to 1.1 eV too narrow, and can close."], "values": {"r²SCAN_gap_without_the_coupling_eV": 1.72, "r²SCAN_gap_with_the_coupling_eV": 1.71, "valence_top_at": "Γ", "conduction_bottom_at": "zone-boundary point k = (0, 1, 0)", "valence_spin_splitting_meV": 0, "valence_spin_splitting_coefficient_α_eV_Å": 0, "conduction_spin_splitting_meV": 0, "conduction_spin_splitting_coefficient_α_eV_Å": 0}, "structure": {"cell": {"a": 3.94, "b": 13.875, "c": 16.548}, "sites": [["Rb", "4c", 0, 0.0655, 0.25], ["Y", "8f", 0, 0.1928, 0.5931], ["Cu", "4c", 0, 0.3455, 0.25], ["Cu", "8f", 0, 0.418, 0.537], ["S", "4c", 0, 0.7632, 0.25], ["S", "8f", 0, 0.1659, 0.0687], ["S", "8f", 0, 0.4386, 0.1136]], "relaxed_in": "r²SCAN", "starting_structure": "a guess, made by putting other elements into another crystal's structure, and relaxing or resizing it with learned potentials"}, "ground_state": {"method": "r²SCAN", "program": "dft", "energy_above_hull_meV_per_atom": 6, "magnetic_order": "none"}, "notes_on_the_results": {"notes": ["Without the coupling, neither edge is a threefold level that lies clear of the other bands, so no split-off energy is given."]}, "run_times": {"this_property": ["r²SCAN+SOC single point with band energies (22 atoms, 24 k-points, with a search for the band edges over many further k-points): 19 s on 16 vCPUs (Intel Xeon)."]}}